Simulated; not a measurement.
{"formula": "PtSe", "space_group": "P4_2/mmc", "property": "lattice thermal conductivity", "of": {"temperature_K": 300}, "method": {"name": "the phonons' Boltzmann equation with three-phonon, four-phonon and isotope scattering, and wave-like tunnelling between branches, on forces from r²SCAN", "program": "The DFT code, phono3py 4.13 and FourPhonon 1.3, with our own scripts for the force constants", "known_error": "In our test of r²SCAN near 300 K on 44 crystals that are bonded in three dimensions, it lay typically 13% above single crystals' measured values and 50% above polycrystals', and one in ten was off by a factor of 2."}, "notes": ["The conductivity is a mean over directions, for the perfect lattice as it is at 0 K, whether or not that survives to this temperature.", "The force constants were fitted to the forces in 96 randomly displaced supercells, with Born charges found by perturbation theory with r²SCAN.", "The strongest bonds set the cubic forces' share, which says little of a loosely held atom.", "The carriers' medians are weighted by the heat that each mode carries, and that of the free path needn't be the product of the other two. These medians follow whichever modes still carry the heat, so more scattering can raise them.", "Branches are counted from the lowest at each wavevector.", "The phonons' mesh has 3,971 wavevectors, and a listed mode's share of the heat is that of all its equivalent wavevectors together. The modes nearest Γ also stand for the longer waves that the mesh misses, so their shares, and those of the lowest frequencies, depend on the mesh.", "The grains' walls are taken to scatter every phonon. The values by axis within one grain have the bulk crystal's tunnelling.", "Wavevectors q are in the reciprocal axes of the conventional cell.", "The values leave out spin–orbit coupling.", "The remaining notes are on the crystal's structure and ground state.", "The ground state's two gaps alone don't show whether spin–orbit coupling has inverted the bands."], "caution": "Some of these results are doubtful; see the notes after them.", "values": {"conductivity_W_per_m_K": 38, "conductivity_by_axis_W_per_m_K": {"a": 40, "b": 40, "c": 34}, "isotopically_pure_conductivity_W_per_m_K": 39, "conductivity_in_100_nm_grains_W_per_m_K": 15, "conductivity_by_axis_within_one_100_nm_grain_W_per_m_K": {"a": 15, "b": 15, "c": 14}, "frequency_below_which_heat_is_carried_in_100_nm_grains_cm-1": {"50%": 64, "90%": 129}, "percent_of_heat_by_the_lowest_three_branches_in_100_nm_grains": 76, "lattice_thermal_diffusivity_mm2_per_s": 21, "isochoric_heat_capacity_MJ_per_m3_K": 1.79, "heat_carriers": {"median_free_path_nm": 180, "median_speed_km_per_s": 2.3, "median_lifetime_ps": 70, "percent_of_heat_capacity_that_carries_half_the_heat": 3.2}, "frequency_below_which_heat_is_carried_cm-1": {"50%": 45, "90%": 97}, "percent_of_heat_by_frequency_cm-1": {"0 to 20": 13, "20 to 40": 28, "40 to 60": 26, "60 to 80": 14, "80 to 100": 9, "100 to 120": 4, "120 to 140": 2, "over 140": 3}, "percent_of_heat_by_branch": {"1": 34, "2": 34, "3": 21, "4": 3, "5": 4, "6": 2, "7 to 12": 2}, "modes_that_carry_the_most_heat": [{"branch": 3, "at": "q = (1/19, 0, 0)", "equivalent_wavevectors": 4, "frequency_cm-1": 19, "speed_km_per_s": 3.9, "lifetime_ps": 730, "percent_of_heat": 2.7}, {"branch": 3, "at": "q = (1/19, 0, 1/11)", "equivalent_wavevectors": 8, "frequency_cm-1": 28, "speed_km_per_s": 4.4, "lifetime_ps": 250, "percent_of_heat": 2.0}, {"branch": 2, "at": "q = (1/19, 0, 1/11)", "equivalent_wavevectors": 8, "frequency_cm-1": 15, "speed_km_per_s": 2.3, "lifetime_ps": 880, "percent_of_heat": 1.9}, {"branch": 3, "at": "q = (1/19, 1/19, 1/11)", "equivalent_wavevectors": 8, "frequency_cm-1": 31, "speed_km_per_s": 4.1, "lifetime_ps": 200, "percent_of_heat": 1.2}, {"branch": 3, "at": "q = (0, 0, 1/11)", "equivalent_wavevectors": 2, "frequency_cm-1": 24, "speed_km_per_s": 5.0, "lifetime_ps": 400, "percent_of_heat": 1.2}, {"branch": 3, "at": "q = (1/19, 1/19, 0)", "equivalent_wavevectors": 4, "frequency_cm-1": 23, "speed_km_per_s": 3.3, "lifetime_ps": 430, "percent_of_heat": 1.0}, {"branch": 2, "at": "q = (2/19, 1/19, 0)", "equivalent_wavevectors": 8, "frequency_cm-1": 20, "speed_km_per_s": 3.0, "lifetime_ps": 320, "percent_of_heat": 0.9}, {"branch": 3, "at": "q = (2/19, 1/19, 1/11)", "equivalent_wavevectors": 16, "frequency_cm-1": 43, "speed_km_per_s": 3.7, "lifetime_ps": 110, "percent_of_heat": 0.9}], "heat_capacity_weighted_anharmonic_linewidth_percent_of_frequency": 0.34, "cubic_forces_at_classical_thermal_displacements_percent_of_harmonic": 14, "four_phonon_percent_of_heat_carrying_phonons_scattering": 9, "tunnelling_percent_of_conductivity": 0}, "structure": {"cell": {"a": 3.669, "c": 6.432}, "sites": [["Pt", "2c", 0, 0.5, 0], ["Se", "2e", 0, 0, 0.25]], "relaxed_in": "r²SCAN", "starting_structure": "a calculated one, made by putting other elements into a structure from the Materials Project or the Crystallography Open Database and relaxing it with the learned potential PET-OMat"}, "ground_state": {"method": "r²SCAN", "program": "dft", "energy_above_hull_meV_per_atom": 17, "magnetic_order": "none"}, "notes_on_the_results": {"notes": ["The conductivity would be 11% higher without four-phonon scattering, and 3% lower in the relaxation-time approximation.", "Our own correction for the longest sound waves, which phono3py's mesh samples poorly, gives 6% of the conductivity.", "By the fitted force constants, the lowest optical mode at Γ is 92 cm⁻¹, moving the atoms mostly perpendicular to c, with 95% of its kinetic energy on Pt; and the lowest mode of the waves that double the cell, at Z, is 26 cm⁻¹, moving the atoms mostly perpendicular to c, with 59% of its kinetic energy on Pt and 41% on Se. Under 40 cm⁻¹ the fit can be off by tens of cm⁻¹, and can hide a weak instability.", "A separate calculation of its harmonic spectrum, by frozen waves, found no imaginary mode at its own wavevectors.", "The remaining notes are on the crystal's structure and ground state.", "In r²SCAN, a gap as narrow as this crystal's is often half the real one, or less."]}, "run_times": {"this_property": ["Drawing of randomly displaced supercells: 1 s on 4 vCPUs (AMD EPYC).", "r²SCAN single point, 90 runs: from 13 s (20 atoms, 36 k-points) to 89 s (32 atoms, 100 k-points) on 16 vCPUs, summing to 42 min.", "r²SCAN single point, 10 runs (16 atoms, 48 k-points): 28 to 37 s each on 4 vCPUs (AMD EPYC), summing to 5.6 min.", "r²SCAN DFPT permittivity and Born charges with their ground state (4 atoms, 392 k-points, further k-points of its own for the field's response): 71 s on 4 vCPUs (AMD EPYC).", "phono3py and FourPhonon, phonon Boltzmann transport with three-phonon scattering and randomly sampled four-phonon processes, after a fit of force constants to given forces (4 atoms, 3,971 three-phonon q-points): 3.0 min on 16 vCPUs (AMD EPYC).", "Together these used 12 vCPU-hours."]}}